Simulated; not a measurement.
{"formula": "ZnSe", "space_group": "F-43m", "property": "the electronic and static permittivities, Born charges and optical vibrations at Γ", "method": {"name": "the dielectric response, starting from the crystal as relaxed in HSEsol", "program": "our DFT code", "run_in": "HSEsol", "as_run": ["Our DFT code calculated the response to a field and the vibrations at Γ by perturbation theory in HSEsol, for the relaxed crystal."], "by_quantity": ["birefringence: HSEsol, of the electrons alone, at long wavelengths; in size", "refractive index: HSEsol, of the electrons alone, at long wavelengths"], "in_general": "Perturbation theory gives the electronic permittivity and, except in most magnets, the Born charges. Where it can't take the ground state's functional, another stands in. Harmonic vibrations give the ions' part. Against measurements, r²SCAN's electronic permittivity was typically 5% off (HSE06's 2%), at worst 31% high or 66% low, and the top frequency 3%. Across 120 crystals, r²SCAN's static permittivity was typically 4% off below 20, and 21% above. Our DFT code gives the electrons' response and force constants. A repeat uses VASP. Our own scripts take slopes where runs give only forces or Berry phases, impose symmetry and sum rules, find the modes, and apply Gonze and Lee's formulas."}, "notes": ["Our DFT code calculated the response to a field and the vibrations at Γ by perturbation theory in HSEsol, for the relaxed crystal."], "structure": {"cell": {"a": 5.635}, "sites": [["Zn", "4a", 0, 0, 0], ["Se", "4c", 0.25, 0.25, 0.25]], "relaxed_in": "HSEsol", "starting_structure": "a measured one from the Crystallography Open Database"}, "values": {"electronic_permittivity": 6.15, "static_permittivity": 9.0, "refractive_index": 2.479, "birefringence": 0, "lowest_optical_vibration_at_Γ_in_cm⁻¹": 212, "highest_vibration_at_Γ_without_the_longitudinal_shift_in_cm⁻¹": 212, "highest_vibration_at_Γ_with_the_longitudinal_shift_in_cm⁻¹": 256}, "notes_on_the_results": {"notes": ["Electronic permittivity ε∞, with the ions held: 6.15. Well below the gap and above the vibrations, the mean gives a refractive index of 2.479.", "Born charges in e, as means over directions: Zn +2.03, Se −2.03.", "Static permittivity, with the ions free and the cell held: 8.97. The ions' part comes from the vibration at 212 cm⁻¹, whose kinetic energy is 55% Zn and 45% Se.", "Optical vibrations at Γ, without the longitudinal shift, in cm⁻¹: 212* (×3). Those marked * are infrared-active. With the field that a long polar wave brings, the highest frequency in any direction is 256 cm⁻¹."]}, "run_times": {"this_calculation": ["Our DFT code, HSEsol DFPT Γ-point phonons with their ground state (2 atoms, 7×7×7 k-mesh): 35 s on 16 vCPUs (Intel Xeon).", "Our DFT code, HSEsol single point (2 atoms, 5×5×5 k-mesh): 4 s on 16 vCPUs (Intel Xeon).", "Our DFT code, HSEsol DFPT permittivity and Born charges with their ground state (2 atoms, 5×5×5 k-mesh, 6×6×6 k-mesh for the field's response in a reduced basis, 3×3×3 k-mesh for the exact exchange in that response): 26 s on 16 vCPUs (Intel Xeon).", "Together these used 17 vCPU-minutes."]}}